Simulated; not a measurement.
{"formula": "Sc4Pd2ZnAl", "space_group": "R-3m", "property": "electric field gradients and quadrupole couplings", "method": {"name": "r²SCAN", "program": "our DFT code", "known_error": "In our tests on 74 crystals, 83 quadrupole couplings of various elements lay typically 10% from the measured ones, and within 25% four times in five, though small ones can be far off."}, "notes": ["The gradients are for atoms at rest. Vzz is the tensor's principal value of largest size. A coupling is the size of eQVzz/h, for the isotope's tabulated quadrupole moment Q (Stone, IAEA, INDC(NDS)-0833, 2021). A site's number counts its element's sites in the structure's order.", "The gradient at Pd is what is left of large parts that cancel. In our repeats of gradients over 0.3 × 10²¹ V/m² that passed our other checks, our DFT code's and VASP's sizes differed by over a quarter at 3 of 36 sites of Pd and 12 of 55 of Pt."], "caution": "Some of these results are doubtful; see the notes after them.", "structure": {"cell": {"a": 4.71, "c": 23.093}, "sites": [["Sc", "6c", 0, 0, 0.1225], ["Sc", "6c", 0, 0, 0.373], ["Pd", "6c", 0, 0, 0.245], ["Zn", "3a", 0, 0, 0], ["Al", "3b", 0, 0, 0.5]], "relaxed_in": "r²SCAN", "starting_structure": "a calculated one from the Alexandria database"}, "values": {"sites": {"Sc1": {"Vzz_1e21_V_per_m2": 0.32, "asymmetry": 0.0, "isotope": "45Sc", "quadrupole_coupling_size_MHz": 1.73, "highest_NQR_line_MHz": 0.37}, "Sc2": {"Vzz_1e21_V_per_m2": -0.4, "asymmetry": 0.0, "isotope": "45Sc", "quadrupole_coupling_size_MHz": 2.13, "highest_NQR_line_MHz": 0.457}, "Pd": {"Vzz_1e21_V_per_m2": 0.2, "asymmetry": 0.0, "isotope": "105Pd", "quadrupole_coupling_size_MHz": 3.14, "highest_NQR_line_MHz": 0.943}, "Zn": {"Vzz_1e21_V_per_m2": 0.97, "asymmetry": 0.0, "isotope": "67Zn", "quadrupole_coupling_size_MHz": 2.86, "highest_NQR_line_MHz": 0.859}, "Al": {"Vzz_1e21_V_per_m2": -0.38, "asymmetry": 0.0, "Vzz_axis": "along c (towards a neighbouring Sc)", "isotope": "27Al", "quadrupole_coupling_size_MHz": 1.34, "highest_NQR_line_MHz": 0.403}}}, "ground_state": {"method": "r²SCAN", "program": "our DFT code", "energy_above_hull_meV_per_atom": 37, "magnetic_order": "none"}, "notes_on_the_results": {"notes": ["By Löwdin's projections, Al's p orbital along the axis of Vzz holds 0.99 electrons, and the two across it 0.96 each on average. These counts move charge from anions to cations, so they compare only between sites with like neighbours, and to about 0.03 electron. In our tests an imbalance of under 0.2 electron followed the gradient poorly.", "At Sc1, Sc2, Pd and Zn, a coarser mesh of k-points may change the gradient by up to a quarter, or by 0.04 × 10²¹ V/m² where it is small."]}, "run_times": {"this_property": ["Our DFT code, r²SCAN single point with electric field gradients, 2 runs (8 atoms): 9 s (1,372 k-points) and 14 s (2,916 k-points) on 16 vCPUs (AMD EPYC).", "Our DFT code, r²SCAN single point (8 atoms, 784 k-points): 22 s on 4 vCPUs (AMD EPYC).", "Together these used 7.6 vCPU-minutes."]}}